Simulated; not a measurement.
{"formula": "SnVS3", "space_group": "Pnma", "property": "band gap", "method": {"name": "HSE06, without phonons or spin–orbit coupling", "program": "dft", "known_error": "In our tests HSE06 left no gap in two magnets that are measured to have one of about 1 eV or more."}, "notes": ["The calculation keeps the crystal's symmetry, so it could miss a gap that needs orbitals or charges to order, or atoms to pair.", "The remaining notes are on the crystal's structure and ground state.", "Without a U, r²SCAN+rVV10 can turn an insulating sulfide or selenide with moments into a metal, as r²SCAN did GaV₄S₈ in our tests, though most such metals had no gap in HSE06 either.", "r²SCAN+rVV10 can give a metal moments that are too large, or that the real one lacks, and can choose the wrong order."], "values": {"band_gap_eV": 0.0}, "structure": {"cell": {"a": 8.552, "b": 3.621, "c": 13.01}, "sites": [["Sn", "4c", 0.0292, 0.25, 0.1599], ["V", "4c", 0.1471, 0.25, 0.5366], ["S", "4c", 0.0045, 0.25, 0.3885], ["S", "4c", 0.1812, 0.25, 0.9832], ["S", "4c", 0.2728, 0.25, 0.7055]], "relaxed_in": "r²SCAN+rVV10", "starting_structure": "a calculated one from the Alexandria database"}, "ground_state": {"method": "r²SCAN+rVV10", "program": "dft", "energy_above_hull_meV_per_atom": 92, "band_gap_eV": 0.0, "band_gap_with_spin_orbit_eV": 0.0, "magnetic_order": "ferromagnetic"}, "notes_on_the_results": {"notes": ["Neither spin has a gap at the Fermi level in HSE06."]}, "run_times": {"this_property": ["HSE06 single point with band energies, 2 runs (20 atoms, 42 k-points, bands at 12 k-points, spin-polarised): 83 s to 2.1 min each on 32 vCPUs (AMD EPYC).", "PBEsol+U single point, 6 runs (20 atoms, 8 k-points, spin-polarised): 9 to 17 s each on 4 vCPUs (AMD EPYC), summing to 82 s.", "PBEsol+U search for the lowest filling of the orbitals (20 atoms, 8 k-points, spin-polarised, light settings): 4.1 min on 4 vCPUs (AMD EPYC).", "Together these used 2.2 vCPU-hours."]}}